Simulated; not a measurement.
{"formula": "VN", "space_group": "Fm-3m", "property": "dilute substitutional solute", "of": {"solute": "Al"}, "method": {"name": "r²SCAN supercell, relaxed in a fixed cell and corrected for its strain", "program": "dft", "known_error": "In pure non-magnetic metals, plain r²SCAN missed 22 measured heats of solution by 0.13 eV on average and up to 0.5, 32 changes of volume by 0.6 Å³ and up to 3.8, with transition metals' the worst, and 18 bindings with a vacancy by 0.07 eV and up to 0.2, and all three heats at saturation were 0.3 to 0.7 eV too high; no compound was checked; no magnet was checked in this functional."}, "notes": ["Those differ slightly, which adds to the error of any difference between the runs, and can by itself fail a check.", "One atom of Al took the place of one of V or N in an antiferromagnetic supercell of 88 atoms that repeats every 9.7 Å, and the atoms were relaxed in the fixed cell. Each of two unlike sites was calculated.", "No site between the atoms was calculated. Each relaxation kept its starting symmetry, so a lower form with less would have been missed. Zero-point motion and the entropy of vibrations are left out.", "The remaining notes are on the crystal's structure and ground state.", "A real form can lie above another if it is made at high pressure or temperature. DFT can also misrank two forms, as r²SCAN puts rutile above anatase, and hcp Co above bcc.", "r²SCAN can give a metal moments that are too large, or that the real one lacks, and can choose the wrong order."], "caution": "The crystal's structure or ground state is in some doubt; see the notes after the results.", "structure": {"cell": {"a": 4.148}, "sites": [["V", "4a", 0, 0, 0], ["N", "4b", 0.5, 0.5, 0.5]], "relaxed_in": "r²SCAN", "starting_structure": "a measured one from the Crystallography Open Database"}, "values": {"replaces": "V", "heat_of_solution_from_its_element_eV": -1.58, "chemical_potential_of_the_replaced_atom_for_that_heat_from_its_element_eV": -1.42, "heat_of_solution_at_saturation_eV": 0.65, "change_of_volume_Å3_per_solute_atom": -1.1}, "ground_state": {"method": "r²SCAN", "program": "dft", "energy_above_hull_meV_per_atom": 132, "magnetic_order": "antiferromagnetic"}, "notes_on_the_results": {"notes": ["Its heat of solution on V is −1.58 eV, counted from fcc Al (space group Fm-3m), so dissolving it gives off heat. That is for the growth of the host that favours the solute most, with a chemical potential, counted from the element at 0 K, of −1.42 eV for V, in equilibrium with N₂ gas at 1000 K and 1 bar. It would be 6.21 eV on N, in the growth that favours each. At saturation the heat on V is 0.65 eV, with chemical potentials, counted from the elements at 0 K, of −1.68 eV for Al and −0.87 eV for V, in equilibrium with solid AlN from the Materials Project. The higher that is, the less dissolves.", "Relaxing moves the nearest atoms: 6 N by 0.07 Å inwards on average. By the cell's stress and the host's bulk modulus, each atom of Al would shrink the crystal by 1.1 Å³, or 13% of a mean atom's volume. The Al has next to no moment.", "The remaining notes are on the crystal's structure and ground state.", "The crystal lies 132 meV per atom above another structure of this formula, one from the Materials Project in space group P-6m2.", "In its magnetic order, a distortion strains the crystal by up to 2.0%, which is averaged out in the structure that is given."]}, "run_times": {"this_property": ["Choice of a supercell: 2 s on 16 vCPUs (AMD EPYC).", "r²SCAN single point, 5 runs (spin-polarised): from 24 s (4 atoms, 4,620 k-points) to 7.5 min (88 atoms, 210 k-points) on 16 vCPUs (AMD EPYC), summing to 16 min.", "r²SCAN relaxation in a fixed cell, 3 runs (88 atoms, 3×3×3 k-mesh, spin-polarised, 5 steps): 2.0 to 3.1 min each on 16 vCPUs (AMD EPYC), summing to 7.5 min.", "r²SCAN relaxation in a fixed cell, with its SCF unconverged (88 atoms, 3×3×3 k-mesh, spin-polarised, 3 steps): 32 min on 16 vCPUs (AMD EPYC).", "r²SCAN relaxation in a fixed cell (88 atoms, 3×3×3 k-mesh, spin-polarised, 11 steps): 3.1 h on 32 vCPUs (Intel Xeon).", "Together these used 112 vCPU-hours.", "Its runs, timed or not, include those on the perfect crystal, but not any shared ones behind its elements' energies and its competing phases."]}}